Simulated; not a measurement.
{"formula": "Bi2O3", "space_group": "P-42_1c", "property": "barrier to an ion's migration", "of": {"ion": "O", "charge": -2, "mechanism": "interstitial", "path": "the easiest"}, "method": {"name": "r²SCAN in a supercell, on paths from nudged elastic bands in the learned potential PET-OMat", "program": "The DFT code, with UPET 0.3.1 and ASE 3.30 for the paths", "known_error": "For insulators' own interstitials we have compared only four barriers with measurements, and plain r²SCAN was 0.2 to 0.4 eV too low for F in three fluorites, and 0.06 for Ag in AgBr."}, "notes": ["Within one search, any second potential only recalculates the energies, with no atom moved, and its figures aren't given here.", "The values leave out spin–orbit coupling.", "The remaining notes are on the crystal's structure and ground state.", "A real form can lie above another if it is made at high pressure or temperature. DFT can also misrank two forms, as r²SCAN puts rutile above anatase, and hcp Co above bcc.", "With spin–orbit coupling a gap in r²SCAN is usually too narrow, so it needn't be nearer the real one than the gap without."], "values": {"barrier_eV": null}, "structure": {"cell": {"a": 7.851, "c": 5.637}, "sites": [["Bi", "8e", 0.0271, 0.2586, 0.243], ["O", "4d", 0, 0.5, 0.4018], ["O", "8e", 0.1794, 0.2111, 0.5467]], "relaxed_in": "r²SCAN", "starting_structure": "a measured one from the Crystallography Open Database"}, "ground_state": {"method": "r²SCAN", "program": "dft", "energy_above_hull_meV_per_atom": 8, "magnetic_order": "none"}, "notes_on_the_results": {"notes": ["No barrier is given, since with the charge of O as a simple ion, the saddle's supercell has a filled level that is no lower than the bottom of the crystal's conduction band, so the interstitial wouldn't keep that charge in r²SCAN.", "The search ran in the learned potential PET-OMat, in a supercell of 80 atoms that repeats every 11.3 Å, with the crystal's lattice held. The interstitial is made by adding O²⁻, against a uniform background charge.", "As the potential relaxes it in this supercell, without DFT, the interstitial can rest in several forms. Form A is at (0.00, 0.03, 0.06), with 2 Bi at 2.10 to 2.40 Å, 2 more Bi at 2.59 to 2.67 Å and 6 O at 2.99 to 3.39 Å. Form B, which is 0.71 eV higher, is at (0.28, 0.43, 0.22), with 1 O at 1.49 Å. Form C, which is 0.85 eV higher, is at (0.32, 0.21, 0.05), with 1 O at 1.50 Å. Form D, which is 0.86 eV higher, is at (0.00, 0.00, 0.50), with 4 Bi at 2.34 Å and 4 O at 2.63 Å. Form F, which is 0.93 eV higher, is at (0.16, 0.04, 0.40), with 1 O at 1.52 Å. Form G, which is 1.46 eV higher, is at (0.43, 0.06, 0.10), with 2 Bi at 2.15 to 2.49 Å and 1 O at 1.46 Å. Form H, which is 1.69 eV higher, is at (0.58, 0.05, 0.11), with 2 Bi at 2.14 to 2.46 Å and 1 O at 1.43 Å. Form E is 0.92 eV higher. In r²SCAN, form A is the lowest, and form D is 0.35 eV higher.", "Energies are counted from the interstitial's lowest form, and the potential's values, in the same supercell, are in brackets. Those values, all of the potential's other figures below and the lengths of the hops come from structures that the potential relaxed and DFT didn't. The interstitial's hops calculated in r²SCAN are one from form A to form D, of 2.48 Å, with its saddle at 0.46 eV (1.00); one from form B to form F, in which 2 atoms move together, by 1.56 and 1.35 Å, at 4.00 eV (0.96).", "The potential's own energies, on structures that it relaxed and DFT didn't, give 1.00 eV in this supercell. DFT has no energy for the saddle that limits the path, so none of its figures counts as a value.", "The remaining notes are on the crystal's structure and ground state.", "The crystal lies 8 meV per atom above another structure of this formula, a measured one (COD 1526458) in space group P2_1/c.", "Without spin–orbit coupling, a wide gap in r²SCAN of an oxide of Bi is typically within about 10% of the measured edge of absorption."]}, "run_times": {"this_property": ["The learned potential PET-MAD, relaxations and nudged elastic bands for an interstitial's hops, then single points of the smaller cell in PET-OMat (81 atoms, at least 12 paths, minima and saddles relaxed again with 321 atoms): 4.7 h on 16 vCPUs (AMD EPYC).", "The learned potential PET-OMat, relaxations and nudged elastic bands for an interstitial's hops, then single points of the smaller cell in PET-MAD (81 atoms, at least 15 paths, minima and saddles relaxed again with 321 atoms): 4.2 h on 16 vCPUs (AMD EPYC).", "The learned potential PET-OMat, finite-difference Hessian to precondition DFT's steps, 4 runs (81 atoms): 78 to 87 s each on 4 vCPUs (AMD EPYC), summing to 5.5 min.", "r²SCAN single point, 16 runs (81 atoms, 1 k-point, charged cell): 27 to 36 s each on 4 vCPUs (AMD EPYC), summing to 8.6 min.", "Together these used 143 vCPU-hours."]}}